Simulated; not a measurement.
{"formula": "Ti2MoPd", "space_group": "Fm-3m", "property": "relaxed structure and formation energy", "method": {"name": "r²SCAN", "program": "dft", "known_error": "On alloys and other crystals with few anions or none in our tests, it missed measured formation enthalpies by 0.05 eV per atom and volumes by 1.5% on average. Its competing phases and elements may have used any of our builds. Put on one zero, their energies agreed within 0.13 meV per atom in nine of ten, but about one magnetic run in fifty ended in another state."}, "notes": ["A learned potential took the relaxation's first steps, and DFT finished it. No distortion of lower symmetry was looked for, except any that an order of spins or orbitals brings, so the crystal may be unstable against one.", "The hull is built from a list of measured and predicted phases of these elements, in the same method. Most of those were relaxed by a learned potential and then loosely by DFT, which in a few left the potential's cell as it was.", "In our tests the cohesive energies of 22 transition metals missed by 0.4 eV per atom on average, and a compound carries its elements' errors in proportion.", "The states at the Fermi level are averaged over about 0.1 eV.", "The formation energy is relative to ω-Ti (lower in r²SCAN than its usual form), bcc Mo and fcc Pd (ferromagnetic in r²SCAN, unlike the real metal; the moments lower that metal by about 10 meV per Pd atom).", "The relaxed crystal is itself among the listed phases, one from the Materials Project."], "caution": "Some of these results are doubtful; see the notes after them.", "values": {"formation_energy_eV_per_atom": -0.397, "energy_above_hull_meV_per_atom": 33, "cohesive_energy_eV_per_atom": 5.17, "band_gap_eV": 0.0, "states_at_fermi_level_per_eV_per_atom": 0.43, "unenhanced_sommerfeld_coefficient_mJ_per_K2_per_mol_of_atoms": 1.01, "density_g_per_cm3": 8.05, "volume_Å3_per_atom": 15.37, "magnetic_order": "none", "dimensions_of_bonding": 3, "is_polar": false, "nearest_neighbours_Å": {"Ti–Mo": 2.71, "Ti–Pd": 2.71}, "neighbours": {"Ti": "4 Mo at 2.71 Å, 4 Pd at 2.71 Å and 6 Ti at 3.13 Å", "Mo": "8 Ti at 2.71 Å and 6 Pd at 3.13 Å", "Pd": "8 Ti at 2.71 Å and 6 Mo at 3.13 Å"}, "lowest_mixture_of_other_formulas": [{"formula": "Ti3MoPd2", "space_group": "Cmmm", "share_of_atoms": 0.5, "formation_energy_eV_per_atom": -0.462, "structure_is_from": "Alexandria"}, {"formula": "TiMo2", "space_group": "I4/mmm", "share_of_atoms": 0.25, "formation_energy_eV_per_atom": -0.147, "structure_is_from": "OQMD"}, {"formula": "Ti2Pd", "space_group": "I4/mmm", "share_of_atoms": 0.25, "formation_energy_eV_per_atom": -0.453, "structure_is_from": "the Materials Project"}], "energy_above_that_mixture_meV_per_atom": -16}, "structure": {"cell": {"a": 6.265}, "sites": [["Ti", "8c", 0.25, 0.25, 0.25], ["Mo", "4a", 0, 0, 0], ["Pd", "4b", 0.5, 0.5, 0.5]], "relaxed_in": "r²SCAN", "before_relaxation": {"source": "a calculated one from the Open Quantum Materials Database", "space_group": "Fm-3m", "cell": {"a": 6.277}, "sites": [["Ti", "8c", 0.25, 0.25, 0.25], ["Mo", "4a", 0, 0, 0], ["Pd", "4b", 0.5, 0.5, 0.5]]}}, "notes_on_the_results": {"notes": ["The crystal lies 33 meV per atom above another structure of this formula, one from OQMD in space group P4/mmm. That structure has a formation energy of −0.430 eV per atom and 15.6 Å³ per atom, and is listed with 4 atoms in its primitive cell. On its own mesh of k-points, that structure's gap is zero in r²SCAN.", "No lower state came from starting with parallel spins."]}, "run_times": {"relaxation_and_ground_state": ["The learned potential PET-MAD, first guess at the structure, which DFT may not use (4 atoms): 8 s on 4 vCPUs (Intel Xeon).", "r²SCAN single point, 4 runs (4 atoms): from 2 s (8×8×8 k-mesh, light settings) to 5 s (8×8×8 k-mesh, spin-polarised, light settings) on 4 vCPUs (AMD EPYC), summing to 13 s.", "r²SCAN relaxation, 2 runs (4 atoms): 5 s (9×9×9 k-mesh, 5 steps) and 8 s (15×15×15 k-mesh, 3 steps) on 4 vCPUs (AMD EPYC).", "r²SCAN single point with band energies (4 atoms, 9×9×9 k-mesh, bands at 132 k-points): 3 s on 4 vCPUs (AMD EPYC).", "Together these used 2.5 vCPU-minutes."]}}